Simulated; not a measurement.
{"material": "amorphous SiO₂/largely crystalline HfO₂ with an oxide layer of 75% Pm and 25% W", "family": "dipole layers between amorphous silica and largely crystalline hafnia", "design": {"dopant": "W", "codopant": "Pm", "share": 75}, "added_cations_1e14_per_cm2": {"Pm": 5.44, "W": 1.81}, "method": "Learned potentials made this structure. NEP89 quenched the two films, and PET-MAD relaxed them, and then, with every mass set to 25 u, melted the middle of the stack at 5000 K, held it at 3200 K for 4.5 ps, cooled it to 1400 K in 9 ps and then to 100 K, and relaxed it. r²SCAN in our DFT code at 500 eV (PAW, Γ point, dipole correction) then relaxed it for up to 12 steps, towards 0.12 eV/Å. Atoms tagged 0 stayed where the potentials put them, and those tagged 2 moved as one body. The undoped stacks' and crystalline oxides' values were calculated beforehand in our DFT code, with the same PAW files. A threshold shift is the vacuum step of a blank, which is the same stack with a layer of HfO₂, less this stack's. The learned potential is poor for open 4f shells, so it melted La in place of Pm, and only the DFT relaxation tells the two apart. There Pm is trivalent, with its 4f electrons held in the core, so their levels are left out of the gap.", "check_against_measurements": "This method missed its check: for six elements, differences between mean shifts were 0.32 V off, where 0.25 was allowed and predicting no change gives 0.44. That supports a large change's direction, and not its size. The other quantities are unchecked. No measured shift was compared for Pm. No measured shift was compared for W.", "limits": "There is no silicon channel, gate metal or fixed charge, and the layer was put at the interface by hand. The potentials have no explicit long-range electrostatics. PET-MAD's energies favour large dipoles more than r²SCAN's do, so it probably exaggerates differences between layers. The slab's free faces can set its gap. The melt's height is fixed by an assumed volume for each oxide, which the added thickness mostly repeats.", "note": "This is one small glass. Its step scatters from glass to glass by 0.6 to 1.2 V, depending on the layer, so only the mean of many is a prediction. A state's shares are as our DFT code divides it among the atoms, and another division would give other shares.", "caution": "Some of these results are doubtful; see the notes after them.", "zero_of_the_shifts": "The blank only adds HfO₂ to HfO₂, which should shift nothing, yet its vacuum step lies 0.26 ± 0.05 V from that of the stack with no layer, for an unknown cause. So the zero of these shifts is unsure by about that much, and those from the blank were mostly more negative than the measured ones.", "threshold_shift_of_all_cells_V": {"mean": -0.418, "standard_error": 0.075, "cells": 128, "mean_from_the_stack_with_no_layer": -0.153}, "r2SCAN": {"vacuum_step_hafnia_less_silica_eV": -0.908, "slab_gap_eV": 2.858, "highest_filled_state_shares": {"O": 0.92, "Si": 0.0, "Hf": 0.02, "Pm": 0.05, "W": 0.0}, "lowest_empty_state_shares": {"O": 0.37, "Si": 0.0, "Hf": 0.04, "Pm": 0.02, "W": 0.57}, "threshold_shift_V": -0.946, "largest_force_left_eV_per_angstrom": 0.114, "dopants": {"Pm": {"effective_coordination_number": 5.31, "oxygen_bond_angstrom": 2.36, "share_of_its_oxygens_on_Si": 0.36, "share_of_its_oxygens_on_Hf": 0.59}, "W": {"effective_coordination_number": 4.6, "oxygen_bond_angstrom": 1.856, "share_of_its_oxygens_on_Si": 0.18, "share_of_its_oxygens_on_Hf": 0.55}}, "Si_O_Si_bridges": 43, "oxygens_on_one_Si": 10, "O_O_bonds": 0}, "structure_from_the_learned_potentials": {"cell_angstrom": [10.5, 10.5, 30.0], "elements": "O O O O O O O O O O Si O O Si O Si O Si Si Si O O Si O Si Si O O O O O O O O O Si Si Si Si O O O O Si Si Si Si O O O O O O Si O Si Si Si O Si Si O O O Si O O O O O O O Hf O O Hf O O O Hf Hf O Hf O Hf Hf Hf Hf O Hf O O Hf O O O Hf Hf Hf O O O O O O O O O O O O Hf Hf O Hf Hf O O O Hf O O Hf O O O O O Hf O O O O O O Hf O O Hf O O O O Hf O Pm O O O Pm W O Pm O O O O Pm O W Pm O O O O Pm O", "tags": "00000010100110011001011100111000000101111111001101010010101110101011111111121122221111221121212211222221111222121122121111112121212212212211222211111111111111111111111", "positions_angstrom": [[5.554, 1.892, 6.331], [6.562, 4.452, 5.823], [10.26, 9.547, 7.769], [0.335, 1.472, 8.888], [4.855, 10.169, 7.696], [3.696, 0.195, 5.355], [7.707, 2.827, 16.908], [0.95, 10.071, 5.442], [1.937, 9.65, 12.607], [6.982, 8.707, 7.797], [5.445, 3.518, 6.626], [3.385, 8.855, 10.458], [6.871, 3.977, 12.264], [2.313, 3.588, 6.259], [0.058, 5.784, 8.034], [3.451, 7.403, 9.73], [3.535, 3.478, 11.485], [0.138, 5.9, 6.42], [1.889, 1.726, 8.491], [6.854, 4.735, 13.733], [4.656, 7.613, 8.601], [1.988, 7.157, 9.073], [3.163, 9.478, 13.654], [7.846, 3.62, 9.797], [2.177, 0.62, 5.815], [10.296, 10.442, 9.097], [8.479, 5.766, 16.161], [1.776, 1.536, 11.756], [7.924, 1.709, 11.641], [8.821, 9.131, 5.738], [3.919, 3.954, 6.168], [5.776, 3.847, 8.216], [0.394, 7.495, 6.07], [2.238, 0.575, 7.424], [6.264, 9.827, 5.555], [4.545, 9.692, 11.234], [7.304, 8.705, 6.183], [3.207, 1.913, 11.124], [0.904, 5.975, 9.351], [1.524, 5.08, 12.302], [8.855, 10.494, 9.827], [6.562, 5.852, 10.134], [5.476, 4.529, 14.547], [2.686, 4.846, 11.16], [7.601, 5.665, 6.266], [6.919, 4.729, 9.02], [8.588, 0.228, 11.455], [4.505, 9.05, 12.745], [7.612, 5.646, 7.888], [3.623, 6.161, 10.827], [9.173, 5.46, 5.819], [10.02, 0.368, 12.22], [2.057, 3.175, 7.807], [10.387, 9.056, 6.226], [0.863, 9.905, 10.228], [5.102, 0.3, 6.212], [10.424, 5.32, 11.997], [5.566, 8.991, 8.562], [1.765, 4.677, 9.826], [1.005, 0.089, 11.715], [8.074, 3.303, 11.378], [7.103, 7.134, 5.729], [7.24, 6.294, 13.533], [1.957, 2.213, 5.393], [0.909, 8.368, 15.133], [1.336, 4.87, 5.909], [5.786, 9.419, 10.16], [9.535, 3.961, 11.784], [3.075, 1.685, 9.553], [10.331, 6.218, 10.573], [4.353, 0.808, 11.527], [7.8, 9.451, 11.986], [8.127, 2.939, 19.03], [1.135, 1.154, 17.345], [1.299, 4.484, 19.938], [1.368, 7.117, 23.112], [8.458, 4.374, 20.478], [6.501, 1.646, 19.067], [8.368, 5.752, 24.588], [10.118, 4.452, 24.217], [4.87, 1.868, 23.115], [4.87, 5.749, 24.584], [10.191, 5.547, 20.515], [8.374, 9.605, 20.744], [3.205, 0.327, 20.464], [8.408, 8.153, 19.332], [6.616, 9.701, 24.214], [6.621, 4.456, 24.215], [4.911, 6.884, 20.967], [4.886, 8.195, 19.293], [6.617, 8.229, 22.822], [1.349, 1.178, 20.894], [1.367, 1.867, 23.117], [6.64, 9.443, 18.879], [1.367, 8.557, 24.638], [8.366, 0.499, 24.592], [6.642, 5.536, 20.504], [10.002, 0.391, 20.511], [10.116, 9.703, 24.215], [3.119, 2.978, 22.831], [10.118, 2.979, 22.829], [8.365, 8.558, 24.634], [4.872, 3.309, 24.642], [3.465, 1.542, 18.908], [3.52, 0.281, 14.508], [3.053, 9.379, 19.022], [6.694, 6.962, 19.033], [4.865, 0.499, 24.587], [10.118, 8.228, 22.825], [3.118, 8.23, 22.825], [3.885, 2.734, 16.312], [8.368, 7.117, 23.11], [4.912, 2.937, 19.448], [9.69, 6.316, 12.999], [4.867, 7.117, 23.111], [3.119, 4.452, 24.217], [8.752, 9.098, 17.462], [1.369, 5.748, 24.586], [1.408, 6.804, 20.962], [6.632, 0.259, 20.519], [0.009, 3.534, 15.624], [4.875, 4.345, 20.91], [3.133, 5.484, 20.444], [3.482, 6.745, 18.895], [8.369, 3.31, 24.642], [8.356, 6.879, 21.025], [10.115, 5.7, 22.63], [0.046, 9.474, 19.186], [8.368, 1.866, 23.117], [4.846, 1.612, 21.043], [1.367, 3.306, 24.645], [3.11, 0.451, 22.631], [5.78, 0.429, 16.23], [3.118, 5.702, 22.631], [10.114, 0.45, 22.632], [6.694, 9.304, 16.723], [4.868, 8.557, 24.638], [6.615, 0.451, 22.631], [8.931, 7.211, 14.737], [6.459, 4.212, 18.876], [1.365, 0.498, 24.589], [6.62, 5.701, 22.628], [6.621, 2.979, 22.828], [3.116, 9.704, 24.216], [3.6, 4.246, 18.72], [3.384, 0.209, 16.924], [2.332, 5.564, 16.77], [0.283, 7.044, 15.829], [4.921, 9.628, 20.754], [1.592, 3.522, 17.622], [10.128, 0.089, 17.302], [1.057, 9.365, 16.476], [1.379, 7.499, 18.138], [2.495, 8.319, 14.634], [9.25, 0.673, 15.966], [9.4, 1.234, 18.67], [10.2, 8.76, 14.173], [7.708, 7.264, 11.439], [7.977, 3.82, 14.51], [8.916, 4.002, 16.197], [4.421, 5.482, 16.774], [8.367, 1.689, 20.93], [4.971, 8.337, 17.16], [9.618, 4.026, 18.022], [9.861, 6.74, 18.945], [5.293, 2.138, 14.804], [7.423, 8.372, 15.185]]}, "structure_after_r2SCAN": {"cell_angstrom": [10.5, 10.5, 30.0], "elements": "O O O O O O O O O O Si O O Si O Si O Si Si Si O O Si O Si Si O O O O O O O O O Si Si Si Si O O O O Si Si Si Si O O O O O O Si O Si Si Si O Si Si O O O Si O O O O O O O Hf O O Hf O O O Hf Hf O Hf O Hf Hf Hf Hf O Hf O O Hf O O O Hf Hf Hf O O O O O O O O O O O O Hf Hf O Hf Hf O O O Hf O O Hf O O O O O Hf O O O O O O Hf O O Hf O O O O Hf O Pm O O O Pm W O Pm O O O O Pm O W Pm O O O O Pm O", "tags": "00000010100110011001011100111000000101111111001101010010101110101011111111121122221111221121212211222221111222121122121111112121212212212211222211111111111111111111111", "positions_angstrom": [[5.554, 1.892, 6.331], [6.562, 4.452, 5.823], [10.26, 9.547, 7.769], [0.335, 1.472, 8.888], [4.855, 10.169, 7.696], [3.696, 0.195, 5.355], [8.25, 2.31, 16.856], [0.95, 10.071, 5.442], [2.042, 9.556, 12.616], [6.982, 8.707, 7.797], [5.445, 3.518, 6.626], [3.389, 8.882, 10.414], [7.043, 3.821, 12.375], [2.313, 3.588, 6.259], [0.058, 5.784, 8.034], [3.448, 7.412, 9.722], [3.487, 3.465, 11.507], [0.138, 5.9, 6.42], [1.889, 1.726, 8.491], [7.134, 4.301, 13.948], [4.656, 7.613, 8.601], [2.003, 7.155, 9.044], [3.31, 9.228, 13.57], [7.792, 3.55, 9.791], [2.177, 0.62, 5.815], [10.296, 10.442, 9.097], [8.954, 5.341, 16.313], [1.758, 1.456, 11.817], [8.018, 1.577, 11.628], [8.821, 9.131, 5.738], [3.919, 3.954, 6.168], [5.776, 3.847, 8.216], [0.394, 7.495, 6.07], [2.238, 0.575, 7.424], [6.264, 9.827, 5.555], [4.571, 9.711, 11.164], [7.304, 8.705, 6.183], [3.164, 1.893, 11.168], [0.923, 5.974, 9.336], [1.494, 5.076, 12.295], [8.872, 10.423, 9.836], [6.633, 5.812, 10.209], [5.86, 3.842, 14.849], [2.673, 4.848, 11.167], [7.601, 5.665, 6.266], [6.919, 4.729, 9.02], [8.612, 0.05, 11.463], [4.651, 8.93, 12.608], [7.612, 5.646, 7.888], [3.61, 6.182, 10.849], [9.173, 5.46, 5.819], [10.038, 0.112, 12.272], [2.057, 3.175, 7.807], [10.387, 9.056, 6.226], [0.895, 9.9, 10.212], [5.102, 0.3, 6.212], [10.401, 5.25, 11.902], [5.566, 8.991, 8.562], [1.796, 4.679, 9.808], [1.041, -0.027, 11.744], [8.141, 3.174, 11.336], [7.103, 7.134, 5.729], [7.258, 5.909, 13.941], [1.957, 2.213, 5.393], [1.316, 7.868, 15.104], [1.336, 4.87, 5.909], [5.797, 9.501, 10.108], [9.623, 3.838, 11.647], [3.038, 1.676, 9.594], [10.366, 6.203, 10.551], [4.335, 0.796, 11.569], [7.772, 9.288, 11.964], [8.642, 2.318, 18.966], [1.511, 0.679, 17.332], [1.838, 3.825, 19.828], [1.894, 6.397, 23.072], [8.984, 3.704, 20.442], [7.01, 1.022, 19.03], [8.893, 5.032, 24.548], [10.644, 3.732, 24.177], [5.396, 1.148, 23.076], [5.396, 5.029, 24.545], [10.722, 4.886, 20.44], [8.88, 8.921, 20.658], [3.722, -0.32, 20.416], [8.923, 7.478, 19.25], [7.142, 8.981, 24.174], [7.146, 3.736, 24.175], [5.434, 6.208, 20.916], [5.395, 7.538, 19.284], [7.142, 7.508, 22.783], [1.858, 0.474, 20.87], [1.893, 1.146, 23.077], [7.107, 8.816, 18.816], [1.892, 7.837, 24.598], [8.892, -0.221, 24.552], [7.168, 4.869, 20.474], [10.501, -0.286, 20.474], [10.642, 8.983, 24.176], [3.645, 2.258, 22.791], [10.644, 2.258, 22.789], [8.891, 7.838, 24.595], [5.397, 2.588, 24.602], [3.914, 0.962, 18.911], [3.718, -0.085, 14.556], [3.598, 8.783, 18.902], [7.21, 6.313, 19.026], [5.39, -0.221, 24.547], [10.644, 7.508, 22.785], [3.644, 7.509, 22.785], [4.029, 2.029, 16.359], [8.893, 6.396, 23.07], [5.411, 2.304, 19.403], [9.54, 6.15, 12.921], [5.393, 6.397, 23.071], [3.645, 3.732, 24.178], [9.21, 8.46, 17.358], [1.894, 5.028, 24.546], [1.925, 6.105, 20.938], [7.145, -0.386, 20.471], [0.505, 3.15, 15.583], [5.361, 3.67, 20.871], [3.622, 4.829, 20.393], [3.926, 6.168, 18.898], [8.895, 2.589, 24.602], [8.9, 6.199, 20.962], [10.641, 4.98, 22.59], [0.568, 8.859, 19.087], [8.894, 1.146, 23.077], [5.37, 0.937, 20.99], [1.893, 2.586, 24.605], [3.636, -0.27, 22.591], [5.972, -0.175, 16.294], [3.644, 4.981, 22.591], [10.639, -0.27, 22.592], [7.052, 8.762, 16.702], [5.393, 7.837, 24.598], [7.141, -0.269, 22.591], [9.267, 6.819, 14.86], [6.971, 3.585, 18.851], [1.891, -0.222, 24.55], [7.145, 4.98, 22.588], [7.146, 2.259, 22.788], [3.642, 8.984, 24.176], [4.165, 3.675, 18.613], [3.625, -0.259, 16.95], [2.799, 5.103, 16.764], [0.746, 6.532, 15.799], [5.429, 8.96, 20.722], [2.13, 3.036, 17.504], [10.583, -0.497, 17.263], [1.58, 8.814, 16.48], [1.891, 6.928, 18.052], [2.81, 7.909, 14.41], [9.721, 0.092, 15.92], [9.806, 0.554, 18.645], [10.551, 8.321, 14.257], [7.38, 7.058, 11.925], [8.459, 3.531, 14.519], [9.417, 3.568, 16.208], [4.922, 5.038, 16.854], [8.878, 1.002, 20.907], [5.571, 7.454, 17.091], [10.159, 3.434, 18.023], [10.449, 6.143, 18.903], [5.457, 1.528, 14.89], [7.828, 8.118, 15.046]]}, "notes_on_the_results": {"known_limit": "Where our DFT code holds a lanthanide's 4f shell in the core, it uses pslibrary's PAW files with an added f projector. That projector was set by agreement with VASP, so a repeat in VASP isn't wholly independent. "}, "run_times": ["melt and quench of 2 cells with the learned potential PET-MAD, 64 runs (167 atoms): 3,200 to 5,192 s each on 4 vCPUs (AMD EPYC, Intel Xeon).", "r²SCAN relaxation in our DFT code, 128 runs (167 atoms): 168 to 844 s each on 16 vCPUs (AMD EPYC, Intel Xeon).", "HSE06 single point in our DFT code, 4 runs (167 atoms): 476 to 1,114 s each on 16 vCPUs (AMD EPYC, Intel Xeon)."]}